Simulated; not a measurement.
{"title": "Diffusion of Pt through Ni₂Si, by Ni vacancies", "series": ["Guests in Ni₂Si, on the Ni site", "Pt in silicides, on a metal's site"], "method": "Plane-wave PAW DFT in our DFT code, in a neutral periodic cell of the ideal crystal, of fixed size, at 0 K, with no zero-point energy or spin–orbit coupling. The learned potential PET-OMat-S 1.0 proposed starting structures, and gives none of the values. r²SCAN relaxed them with quicker settings: a 2×2×2 k-mesh, a smearing of 0.2 eV, coarser grids, larger cores for a host's late metals, and plane waves that fade out around 390 eV. r²SCAN's energies are single points at those structures, on a 7×7×6 mesh (interpolated from a coarser one) with that cutoff at 570 eV and a search for lower electronic and magnetic states, and are extrapolated from a smearing of 0.1 eV to none. PBEsol, RPBE and optB86b-vdW gave single points on the coarse mesh, with spin only where r²SCAN has moments and with those structures stretched to each one's own lattice, and take r²SCAN's correction for the mesh.", "search": "The potential found 48 forms and tried 122 paths between them. r²SCAN then made 41 relaxations, screened the saddles that could matter by single points, and made 24 climbing-image elastic bands, from bent starts. No saddle's vibrations were calculated. The search allows one vacancy, within 4.6 Å of the guest, and at most one host atom on a wrong site, so it leaves out clusters of vacancies. This is diffusion through the perfect lattice, while in a real film grain boundaries are often much faster.", "definitions": "The migration barrier is the highest saddle of the lowest path found on which the guest can travel without end, over the defect's lowest form. The pair has to travel as a whole, so the vacancy must also get round the guest, or leave it and come back. A binding energy is positive where the two attract. The activation energies are the highest saddle over the lone guest on its site, with and without the cost of making the vacancy, and hold at low temperature while few guests are paired. But where a vacancy costs less than the binding energy, most guests on these sites are paired in equilibrium, so the one with equilibrium vacancies counts from the pair, and equals the migration barrier. Clusters aren't allowed for. A guest that prefers another sort of site has to pay that difference too. A removed host atom goes to a reservoir at either of two limits. Each is where the host meets that pure element (face-centred cubic Ni; diamond-cubic Si) or, if that comes first, where the other element's vacancies cost nothing. Each method has its own limits, which are named as in r²SCAN. These are outer bounds, which ignore antisites, the host's other compounds and any that the guest would form. A relaxation volume is by how much the defect would swell the crystal at a fixed shape (which the bulk modulus also assumes), and directions are on the conventional cell's three axes.", "known_errors": "Against measurements, the main method's activation energies with equilibrium vacancies, taken at a pure element's chemical potential or midway between the two and not at these records' narrower limits, were 51% off on average (2.25 eV, and at worst 101% too high, for Mo in MoSi₂) for 10 cases in TiC, ZrC, NbC, NiAl, MoSi₂, TiSi₂, CoSi₂ and TiN, and 9 were too high. That misses our mark for the values. The other functionals erred alike. The cell's size and the search's limits explain a part. The rest, which wasn't tested, is probably that real samples are off stoichiometry, and diffuse by clusters of defects or along boundaries. So diffusion in a real film may be many decades faster. The barrier wasn't checked apart from the other terms. In tests, a final mesh 1.6 times as dense moved 9 barriers by 0.01 eV on average (0.4% of their size, and 0.03 eV at most), and 21 vacancies' formation energies by 0.03 eV on average (1.4% of their size, and 0.13 eV at most). Cells of twice the size moved 14 barriers by 0.09 eV on average (3.0% of their size, and 0.39 eV at most), and 12 vacancies' formation energies by 0.07 eV on average (2.3% of their size, and 0.29 eV at most). VASP in our DFT code's place moved 7 barriers by 0.01 eV on average (0.3% of their size, and 0.02 eV at most), and 4 vacancies' formation energies by 0.01 eV on average (0.3% of their size, and 0.02 eV at most). The search can miss a lower path or form. Of 53 routes that a test searched again, twice as hard and with other potentials, 4 ended with a saddle or a resting form over 0.1 eV lower, and 2 with one that much higher, by up to 23% of the barrier. Binding energies are less sure in proportion. The denser mesh moved 7 of them by 0.03 eV on average (9% of their size, and 0.06 eV at most), and the larger cells moved 10 by 0.04 eV (10%, and 0.14 eV at most).", "host": {"name": "Ni₂Si", "structure": "Co₂Si type", "space_group": "Pnma (62)", "r²SCAN lattice constants, Å": [4.93, 3.698, 7.01], "r²SCAN bulk modulus, GPa": 219, "supercell": "96 sites, at least 10.19 Å from their images", "formation energy, eV per atom": {"r²SCAN": -0.53, "PBEsol": -0.62, "RPBE": -0.51, "optB86b-vdW": -0.54}, "r²SCAN mean Bader charges, e": {"Ni": -0.28, "Si": 0.56}, "r²SCAN chemical potentials, in eV from the pure elements'": {"Ni-rich": {"Ni": 0.0, "Si": -1.58}, "Si-rich": {"Ni": -0.79, "Si": 0.0}}}, "values": {"migration barrier, eV": {"r²SCAN": 1.44, "PBEsol": 1.38, "RPBE": 1.2, "optB86b-vdW": 1.3}, "vacancy's formation energy, eV": {"against pure Ni": {"r²SCAN": 1.15, "PBEsol": 1.26, "RPBE": 1.13, "optB86b-vdW": 1.16}, "Ni-rich": {"r²SCAN": 1.15, "PBEsol": 1.26, "RPBE": 1.13, "optB86b-vdW": 1.16}, "Si-rich": {"r²SCAN": 0.36, "PBEsol": 0.32, "RPBE": 0.36, "optB86b-vdW": 0.36}}, "activation energy with equilibrium vacancies, eV": {"Ni-rich": {"r²SCAN": 2.32, "PBEsol": 2.45, "RPBE": 2.12, "optB86b-vdW": 2.28}, "Si-rich": {"r²SCAN": 1.53, "PBEsol": 1.51, "RPBE": 1.35, "optB86b-vdW": 1.48}}, "binding energy of the lowest pair, eV": {"r²SCAN": 0.27, "PBEsol": 0.19, "RPBE": 0.21, "optB86b-vdW": 0.18}, "activation energy at a fixed concentration of vacancies, eV": {"r²SCAN": 1.17, "PBEsol": 1.19, "RPBE": 0.99, "optB86b-vdW": 1.12}, "the path's highest hop that moves the guest": {"in which": "the guest moves 2.37 Å", "its top over the lowest pair, eV": {"r²SCAN": 1.12, "PBEsol": 1.1, "RPBE": 0.92, "optB86b-vdW": 1.0}}, "directions": "That barrier is for travel along [0 1 0] or any equivalent. A vacancy that goes further than 4.6 Å from the guest wasn't tried, and might open more directions at that barrier.", "migration barrier within the (1 0 0) plane or any equivalent (an upper bound), eV": {"r²SCAN": 1.51, "PBEsol": 1.38, "RPBE": 1.3, "optB86b-vdW": 1.35}, "migration barrier in all three dimensions (an upper bound), eV": {"r²SCAN": 1.79, "PBEsol": 1.84, "RPBE": 1.47, "optB86b-vdW": 1.62}, "agreement": "r²SCAN, PBEsol, RPBE and optB86b-vdW put the migration barrier from 1.20 to 1.44 eV, a spread of 17% of r²SCAN's value."}, "rates": {"about": "Each is log₁₀ of a rate in s⁻¹, as ν exp(−E/kT) with that functional's energy. ν is 3.8 THz, the frequency in a sine-shaped well of the limiting hop's r²SCAN height, length and mass. That leaves out the entropy and the number of equivalent hops, which can add two or more decades, and an error of 0.1 eV is 0.75 decades at 400 °C.", "one pair's passages over the highest saddle": {"100 °C": {"r²SCAN": -6.9, "PBEsol": -6.1, "RPBE": -3.7, "optB86b-vdW": -5.0}, "400 °C": {"r²SCAN": 1.8, "PBEsol": 2.2, "RPBE": 3.6, "optB86b-vdW": 2.8}, "800 °C": {"r²SCAN": 5.8, "PBEsol": 6.1, "RPBE": 6.9, "optB86b-vdW": 6.5}}}, "the lowest form, in r²SCAN": {"form": "The guest is on a site of Ni, 0.09 Å from its centre. Empty site: Ni (2.5 Å from the guest).", "guest's nearest atoms' distances, Å": {"Si": [2.38, 2.38, 2.47, 2.65, 2.65], "Ni": [2.62, 2.62, 2.63, 2.64, 2.66, 2.7, 2.7]}, "guest's Bader charge, e": -1.14, "guest's Bader volume, Å³": 18.2, "guest's moment, μB": 0.0, "relaxation volume, Å³": 2.4, "atoms around the guest (x y z from it, Å)": "Si -1.34 -1.89 -0.58; Si -1.33 1.89 -0.58; Si 1.01 0.00 -2.25; Ni 1.56 1.87 -0.97; Ni 1.56 -1.87 -0.97; Ni -1.92 0.00 -1.80; Ni 0.72 0.00 2.54; Si 1.32 -1.88 1.33; Si 1.32 1.88 1.33; Ni 2.58 0.00 0.68; Ni -1.00 -1.85 1.70; Ni -1.00 1.85 1.70; Si -1.56 0.00 2.93; Ni -0.37 -1.82 -2.79; Ni -0.37 1.82 -2.79"}, "the highest saddle, in r²SCAN": {"on a hop in which": "an atom of Ni moves 2.58 Å", "that atom's nearest atoms' distances, Å": {"Si": [2.15, 2.19, 2.2], "Ni": [2.51, 2.62, 2.66, 2.69]}, "guest's nearest atoms' distances, Å": {"Si": [2.32, 2.35, 2.37, 2.43, 2.76], "Ni": [2.62, 2.63, 2.63, 2.63, 2.64, 2.66, 2.8, 2.81]}, "guest's Bader charge, e": -1.64, "guest's Bader volume, Å³": 18.2, "guest's moment, μB": 0.0, "relaxation volume, Å³": 5.7, "atoms around the guest (x y z from it, Å)": "Si 0.19 -0.10 2.31; Si 0.65 1.91 -1.21; Si 0.58 -1.93 -1.25; Si -2.38 -0.02 0.44; Ni -1.69 1.86 -0.77; Ni -0.61 -0.06 -2.56; Ni 1.88 -0.02 -1.84; Ni 1.46 -1.90 1.10; Ni 1.43 1.85 1.23; Ni -1.71 -1.89 -0.78; Si 2.72 0.00 0.49; Ni -1.05 -1.93 1.74; Ni -1.05 1.85 1.83"}, "path": {"about": "Energies here are r²SCAN's with the quicker settings, over form A, which is the lowest with the final ones. These hops can be repeated without end, and each round advances the guest by 3.7 Å along [0 1 0] on average.", "forms": {"A": {"energy, eV": 0.0, "form": "The guest is on a site of Ni, 0.09 Å from its centre. Empty site: Ni (2.5 Å from the guest)."}, "B": {"energy, eV": 0.08, "form": "The guest is on a site of Ni, 0.11 Å from its centre. Empty site: Ni (2.4 Å from the guest)."}, "C": {"energy, eV": 0.26, "form": "The guest is on a site of Ni, 0.07 Å from its centre. Empty site: Ni (4.5 Å from the guest)."}, "D": {"energy, eV": 0.23, "form": "The guest is on a site of Ni, 0.06 Å from its centre. Empty site: Ni (4.5 Å from the guest)."}, "E": {"energy, eV": 0.29, "form": "The guest is on a site of Ni, 0.06 Å from its centre. Empty site: Ni (3.7 Å from the guest)."}, "F": {"energy, eV": 0.1, "form": "The guest is on a site of Ni, 0.12 Å from its centre. Empty site: Ni (2.4 Å from the guest)."}, "G": {"energy, eV": 0.19, "form": "The guest is on a site of Ni, 0.08 Å from its centre. Empty site: Ni (2.5 Å from the guest)."}, "H": {"energy, eV": 0.26, "form": "The guest is on a site of Ni, 0.06 Å from its centre. Empty site: Ni (4.0 Å from the guest)."}, "I": {"energy, eV": 0.3, "form": "The guest is on a site of Ni, 0.04 Å from its centre. Empty site: Ni (4.5 Å from the guest)."}}, "hops": [{"from": "B", "to": "C", "in which": "an atom of Ni moves 2.48 Å", "top, eV": 1.1}, {"from": "C", "to": "D", "in which": "an atom of Ni moves 2.53 Å", "top, eV": 1.21}, {"from": "D", "to": "E", "in which": "an atom of Ni moves 2.37 Å", "top, eV": 1.37}, {"from": "E", "to": "F", "in which": "an atom of Ni moves 2.55 Å", "top, eV": 1.04}, {"from": "F", "to": "G", "in which": "the guest moves 2.37 Å", "top, eV": 1.07}, {"from": "G", "to": "H", "in which": "an atom of Ni moves 2.3 Å", "top, eV": 1.29}, {"from": "H", "to": "I", "in which": "an atom of Ni moves 2.58 Å", "top, eV": 1.41}, {"from": "I", "to": "H", "in which": "an atom of Ni moves 2.58 Å", "top, eV": 1.41}, {"from": "H", "to": "G", "in which": "an atom of Ni moves 2.3 Å", "top, eV": 1.29}, {"from": "G", "to": "F", "in which": "the guest moves 2.37 Å", "top, eV": 1.07}, {"from": "F", "to": "E", "in which": "an atom of Ni moves 2.55 Å", "top, eV": 1.04}, {"from": "E", "to": "D", "in which": "an atom of Ni moves 2.37 Å", "top, eV": 1.37}, {"from": "D", "to": "C", "in which": "an atom of Ni moves 2.53 Å", "top, eV": 1.21}, {"from": "C", "to": "B", "in which": "an atom of Ni moves 2.48 Å", "top, eV": 1.1}]}, "run_times": ["r²SCAN relaxation of the perfect supercell, in our DFT code (96 atoms): 31 s on 16 vCPUs (AMD EPYC).", "r²SCAN single points at the full cutoff, on the fine mesh with a search for lower electronic states, and on the coarse mesh, in our DFT code, 16 runs (95 to 96 atoms): 31 to 48 s each on one H100.", "single points in PBEsol, RPBE, optB86b-vdW, in our DFT code, 4 runs (95 to 96 atoms): 9 to 70 s each on one H100.", "relaxations of a reference crystal or molecule in each functional, in our DFT code, 8 runs (1 to 12 atoms): 11 to 124 s each on 8 vCPUs (AMD EPYC, AMD EPYC 9755, Intel Xeon 6975P-C).", "a search for forms and paths with the learned potential PET-OMat-S 1.0, which only proposes structures (95 atoms): 416 s on 8 vCPUs (Intel Xeon).", "a stretch of the search for the lowest path, which is many r²SCAN relaxations and elastic bands, in our DFT code (95 atoms): 255 s on one H100.", "a search for single sites' forms with the learned potential PET-OMat-S 1.0, which only proposes structures, 2 runs (95 to 96 atoms): 62 to 501 s each on 4 vCPUs (AMD EPYC, Intel Xeon).", "r²SCAN relaxations of one site, in our DFT code, 2 runs (95 to 96 atoms): 72 to 171 s each on 8 vCPUs (AMD EPYC, AMD EPYC 9755)."]}